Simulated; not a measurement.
{"formula": "Pr3RuI3", "space_group": "P2_1/m", "property": "orbital make-up of the electronic states", "method": {"name": "r²SCAN+rVV10, with Löwdin's projections of the states", "program": "our DFT code", "known_error": "In our tests on 61 crystals, our DFT code and VASP agreed within 0.05 eV on a centre and 1 point on a share nine times in ten, but another choice of orbitals often changes a share by 10 to 60% of itself, and typically moves a centre by 0.1 eV, or by 0.3 for an early metal's d and 0.7 for a metal's p."}, "notes": ["Our DFT code projects the states on free atoms' orbitals, made orthogonal by Löwdin's method, and our own script averages over energy, so counts and shares are approximate.", "A shell's centre is the mean energy of the middle 80% of its filled states, over all its element's atoms, and its marks are the means around their 10% and 90% points. Its count includes its share of the bonds, so a formally empty shell has one too.", "Energies are from the Fermi level, and states are counted down to −12 eV, or −17 for Pr 5d and I 5p. A shell may have gaps between its marks, so its centre is a mean and needn't be a level. Weight in a distant band can pull a mark far out, and the centre too.", "Densities of states are of both spins, and are converged to about 5%, except beside narrow peaks and in dips. Those at the Fermi level are averaged over about 0.1 eV, so beside a steep edge they take in its tail.", "The rest of the states lies in shells that aren't named, such as most elements' outer s, or in no orbital, as between the atoms. Most metals' empty p shells aren't projected on, so their neighbours' counts and shares take in part of that weight.", "The d shell of Pr is wide enough to take in part of the neighbours' states, so its weight in the filled states and at the Fermi level can be too high.", "These states are calculated without spin–orbit coupling, which would split I 5p.", "The remaining notes are on the crystal's structure and ground state.", "Pr is calculated as trivalent, with its 4f electrons held in the core, so their moment and levels are left out. Its PAW file is pslibrary's, regenerated with an added f projector that was set by agreement with VASP.", "The ground state's values with spin–orbit coupling are our DFT code's without it, plus the changes that VASP finds in r²SCAN, since our DFT code can't add it with our PAW files that hold 4f electrons in the core."], "caution": "The crystal's structure or ground state is in some doubt; see the notes after the results.", "values": {"filled_shells": {"Pr 5d": {"electrons_per_atom": 2.1, "centre_eV": -2.5, "lower_mark_eV": -6.1, "upper_mark_eV": -0.4}, "Ru 4d": {"electrons_per_atom": 7.5, "centre_eV": -1.96, "lower_mark_eV": -2.7, "upper_mark_eV": -1.4}, "I 5p": {"electrons_per_atom": 5.3, "centre_eV": -4.45, "lower_mark_eV": -5.3, "upper_mark_eV": -3.5}}, "states_at_the_fermi_level_per_eV_per_atom": 0.099, "mean_states_per_eV_per_atom_in_ranges_from_the_fermi_level": {"−1.5 to 0 eV": 0.32, "−0.3 to 0 eV": 0.21, "0 to 0.3 eV": 0.31, "0 to 1.5 eV": 0.5}, "shares_at_the_fermi_level_percent": {"Pr 5d": 77, "I 5p": 7, "Ru 4d": 5, "the rest": 12}, "states_at_the_fermi_level_per_eV_per_atom_of_its_element": {"Pr 5d": 0.18, "Ru 4d": 0.032, "I 5p": 0.015}}, "structure": {"cell": {"a": 9.205, "b": 4.301, "c": 12.471, "beta": 93.37}, "sites": [["Pr", "2e", 0.1011, 0.25, 0.3883], ["Pr", "2e", 0.1158, 0.25, 0.8336], ["Pr", "2e", 0.6904, 0.25, 0.3816], ["Ru", "2e", 0.1066, 0.25, 0.6195], ["I", "2e", 0.1412, 0.25, 0.1162], ["I", "2e", 0.6032, 0.25, 0.6375], ["I", "2e", 0.6268, 0.25, 0.1206]], "relaxed_in": "r²SCAN+rVV10", "starting_structure": "a calculated one from the Materials Project"}, "ground_state": {"method": "r²SCAN+rVV10", "program": "our DFT code", "energy_above_hull_meV_per_atom": 0, "magnetic_order_without_4f_moments": "none"}, "notes_on_the_results": {"notes": ["Within 1.5 eV of the Fermi level the density of states, per eV and atom and averaged over about 0.1 eV, is highest (1.08) at the lower end of that range. Within 1.5 eV of the Fermi level it is lowest (0.055) at −1.05 eV.", "The remaining notes are on the crystal's structure and ground state.", "The ground state's bands, in r²SCAN+rVV10, touch or overlap only slightly, and that functional can close a real gap."]}, "run_times": {"this_property": ["Our DFT code, r²SCAN+rVV10 single point with density of states (14 atoms, 96 k-points, 630-point k-mesh for the density of states): 1.9 min on 16 vCPUs (AMD EPYC)."]}}